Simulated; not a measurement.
{"formula": "Cu2Se", "space_group": "C2/m", "property": "one free layer's structure and bands, and the energy to peel it off the crystal", "method": {"name": "r²SCAN+rVV10", "program": "dft", "known_error": "In our tests its exfoliation energies lay within the wide scatter of measurements for three crystals and 35% under the one measurement for a fourth, and of gapless layers only graphene has been compared, whose work function it put 0.3 eV too low."}, "notes": ["The layer's values leave out spin–orbit coupling.", "The layer was relaxed with about 14 Å of vacuum between its images, keeping its symmetry, and wasn't tested for distortions or unstable vibrations. Its cell is converged to about 0.3% by its stress, with any steps made between relaxations in fixed cells.", "The space group and the ground state are the bulk crystal's, as are the sizes of the errors in the later notes, though their warnings about the method hold for the layer too."], "caution": "Some of these results are doubtful; see the notes after them.", "structure": {"free_layer": {"layer_group_in_its_standard_setting": "c2/m11", "cell": {"a": 3.837, "b": 4.2, "gamma": 117.18}, "columns": ["element", "x", "y", "height_Å"], "atoms": [["Cu", 0.9654, 0.9308, -1.319], ["Cu", 0.6549, 0.3098, -0.43], ["Cu", 0.3451, 0.6902, 0.43], ["Cu", 0.0346, 0.0692, 1.319], ["Se", 0.2748, 0.5496, -1.977], ["Se", 0.7252, 0.4504, 1.977]], "relaxed_in": "r²SCAN+rVV10"}, "bulk_crystal": {"cell": {"a": 7.567, "b": 3.801, "c": 7.023, "beta": 104.84}, "sites": [["Cu", "4i", 0.0848, 0, 0.1933], ["Cu", "4i", 0.3619, 0, 0.0635], ["Se", "4i", 0.1981, 0, 0.709]], "relaxed_in": "r²SCAN+rVV10", "starting_structure": "a calculated one from the Alexandria database"}}, "values": {"exfoliation_energy_meV_per_Å2": 25.4, "exfoliation_energy_meV_per_atom": 61, "layer_band_gap_eV": 0.0, "layer_states_at_fermi_level_per_eV_per_atom": 0.16, "layer_band_overlap_eV": 0.21, "layer_work_function_eV": 4.67, "layer_magnetic_order": "none", "layer_thickness_between_outermost_nuclei_Å": 3.95, "layer_strain_when_freed_percent": {"least": -1.3, "greatest": 0.9}, "layer_spacing_in_the_crystal_Å": 6.79, "shortest_contact_between_layers_Å": 3.5}, "ground_state": {"method": "r²SCAN+rVV10", "program": "dft", "energy_above_hull_meV_per_atom": 52, "magnetic_order": "none"}, "notes_on_the_results": {"notes": ["The layer's bands overlap only slightly, and the method makes gaps too narrow, so the real layer may have one.", "The shortest contact between the crystal's layers is Cu–Se, which may be partly a chemical bond, unlike those in the van der Waals crystals of our tests."]}, "run_times": {"this_property": ["r²SCAN+rVV10 single point, 8 runs (6 atoms): from 9 s (225 k-points, spin-polarised, cell with vacuum) to 43 s (2,250 k-points) on 16 vCPUs, summing to 2.6 min.", "r²SCAN+rVV10 single point, 2 runs (6 atoms, 225 k-points, cell with vacuum): 24 to 28 s each on 4 vCPUs (Intel Xeon).", "r²SCAN+rVV10 relaxation in a fixed cell, 7 runs (6 atoms, 225 k-points, cell with vacuum): from 6 s (4 steps) to 15 s (2 steps) on 16 vCPUs, summing to 69 s.", "r²SCAN+rVV10 single point with band energies, 2 runs (6 atoms, 225 k-points, cell with vacuum): 10 s (bands at 250 k-points) and 11 s (bands at 22 k-points) on 16 vCPUs.", "Together these used 70 vCPU-minutes."]}}